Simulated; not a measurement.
{"property": "capture of carriers at a defect's level", "host": "zinc-blende GaP", "formula": "GaP", "space_group": "F-43m", "defect": "an interstitial Ga", "symbol": "Ga_i", "level": "(0/-1)", "series": ["Capture at the levels of Ga_i in zinc-blende GaP", "Capture at the (0/-1) level of Ga_i in zinc-blende GaP, alone and with a neighbouring defect", "Capture at the (0/-1) level of interstitials in zinc-blende GaP", "Capture at the (0/-1) level of interstitial Ga, in several hosts"], "method": "Every value is calculated by DFT, and not measured, in our plane-wave PAW DFT code. Each is under its method's name: the screened hybrid HSE06; DD-r²SCAN, which is r²SCAN with a share of 1/ε∞ = 0.107 of unscreened exact exchange; the middle-range hybrid HISS; or plain r²SCAN, whose gap is too narrow. The cell has 216 sites, on r²SCAN's lattice, with one mean-value k-point and smooth cutoffs centred on 300 eV (HSE06 and HISS) and 360 eV (DD-r²SCAN and r²SCAN). Each charge's start came from a search of many sites, shapes and spins in r²SCAN and HSE06. HSE06 relaxed those starts. To find two states that a downhill path joins, one charge's structure is then given the other charge and relaxed. Each method relaxed both states at those spins, and followed each along the line through the minima, with closed shells kept unpolarised. Lower electronic states were searched for at both minima's structures, and not at the other points. The points take a looser SCF tolerance than the default, which moved a test's energy by under 0.2 meV. Where the carrier leaves its orbital on the defect, the difference of the two curves is extended as a straight line. Levels have Kumagai and Oba's correction (Phys. Rev. B 89, 195205), and count from that method's own band edges. The ions beyond the cell are added, as a second vibration that a point charge displaces, to the relaxation energies, Huang–Rhys factors, light, barriers and cross-sections. Cross-sections follow Alkauskas, Yan and Van de Walle (Phys. Rev. B 90, 075202), on each method's anharmonic curves. All take HSE06's electron–phonon coupling with the bands within 26 meV of the edge, uncorrected for the cell's charge, and a point charge's Sommerfeld factor at HSE06's harmonic mean mass. That analysis is by our own code. There is no spin–orbit coupling, dispersion term, vibrational entropy or narrowing of the gap by vibrations.", "lab_check": {"result": "This kind missed most of the marks that were set before it was compared with measurements. Only its levels passed. The figures are HSE06's, mostly for Si, Ge and GaN, and no gate oxide or silicon nitride was checked.", "levels": "Passed in HSE06 and DD-r²SCAN, and missed in the other two. 55 of 57 were found, and missed by 0.13 eV on average (10% of the gap), and by up to 0.67. DD-r²SCAN's missed by 0.13, HISS's by 0.18 and r²SCAN's by 0.28. Differences within a host missed by 0.14 eV, which is 90% of their mean size, though those over 0.2 eV had the right sign in 93% of pairs. The only three in oxides (Ga₂O₃ and ZnO) were all about 0.4 eV too shallow (34 to 71% of their depth). HSE06's gaps of GaN and AlN are 8% too narrow, and the other hybrids' 5 to 16% too wide. Oxides' gaps may be further off.", "relaxation_energies": "Missed. 20 were too large by 0.17 eV on average (53% of the measured mean), as an offset and not a factor, and the other hybrids' were larger still. In GaN about 0.07 eV of that comes from how the measured ones are defined. Changes within a host were good to 28%, and those over 0.1 eV had the right sign in 96% of pairs. Ten phonon energies were 37% too low, largely as they leave out the ions beyond the cell.", "light": "Missed. All 16 energies were too low, by 0.45 eV on average (17%; DD-r²SCAN's missed by 12% and HISS's by 11%) and by up to 1.3 in ZnO, though changes over 0.2 eV within a host all had the right sign. Ten widths in GaN were within 11% on average, but their order was unreliable.", "cross_sections": "Missed badly. 30 of 44 got a value. The 16 that release under three times their relaxation energy were off by a median factor of 10, and by up to 10⁵. The other 14 were off by a median factor of about 6,000, and by up to 10¹⁰ or more, nearly all too low, as were all 7 at attractive centres.", "barriers": "Missed. The cross-sections' own had a value for only 11, which missed by 0.02 eV on average, or as much as their size. Of the 16 classical barriers on the curves, 8 were under 0.1 eV, and the rest were 0.12 to 2.3 eV. So a high barrier or a small cross-section here doesn't show that the real capture is slow."}, "known_error": "A random sample, of 69 levels of 25 defects, was repeated in HSE06 in a cell about twice as large, at one k-point. In gaps over 2 eV the levels moved by 0.3% of the gap on average, the relaxation energies by 1.5% of their mean and the barriers by 5% of theirs. In narrower gaps those were 1.3%, 7% and 27%, the last mostly in a few cases. Cross-sections typically moved under twofold, but at worst by over 10⁵ (in Ge). By the later, fuller set of those repeats, about one in nine distances between the minima, and one in seven Huang–Rhys factors, moved by 10% or more. Searching 26 crossings in all coordinates changed their barriers by about 20% of their mean, and lowered 5 by over 0.1 eV. In a small cell, VASP's HSE06 repeated 172 sums of the two relaxation energies to 0.3% of their mean in the wider gaps, and to 0.5% in the narrower. In one more it ended in another electronic state, and was 55% higher. A barrier that rests on an extended curve is rough. Searching 47 defects again, with three times the random moves, found a state that was over 0.1 eV lower at 5 of their 154 stable charges (3%), all in oxides.", "definitions": "Q is the mass-weighted distance along the straight line from the higher charge's minimum (x = 0) to the lower's (x = 1). A charge's relaxation energy is its energy at the other's structure above its own minimum. Its phonon energy is from the cell's curvature along Q about that minimum, and its Huang–Rhys factor counts the phonons in its relaxation. A barrier on the curves is the least classical energy at which the two states meet, with the carrier at its band's edge. Tunnelling or a crossing off the line can make a real activation energy far lower, and a repulsive centre's field adds to it. Marcus's is (released − λ)²/4λ, for the mean relaxation energy λ, where the two are within twofold. A capture is inverted if it releases more than the final charge's relaxation energy. Light's energies are vertical ones, between the level and that band's edge. They're given where they lie in the gap and both charges keep the carrier on the defect, and don't show that it glows. A width is at half height, for a Gaussian. It takes one vibration along the line for all those in the cell, and so is narrower than they would give wherever soft and stiff ones both take part. A cross-section is for direct capture by many phonons alone, into one final structure, and is the coefficient over √(3kT/m), with the density-of-states mass. It leaves out capture through excited or hydrogen-like states, other vibrations, Auger capture and light, so a real one can be far larger. The carrier is taken to be in its band, though many oxides trap holes by themselves. A host's atom between the sites, with an empty site beside it, has sometimes just swung aside by about 1 Å, with its bonds whole. A small v is a vacancy.", "notes_with_values_in_HSE06_unless_they_name_another_method": ["Some of these results are doubtful; see the notes after them."], "band_gap_eV": {"HSE06": 2.26, "DD-r²SCAN": 2.35, "HISS": 2.54, "r²SCAN": 1.85}, "level_above_valence_band_eV": {"HSE06": 1.64, "DD-r²SCAN": 1.68, "HISS": 1.92, "r²SCAN": 1.34}, "distance_between_the_minima_u½Å": {"HSE06": 3.35, "DD-r²SCAN": 3.43, "HISS": 3.51, "r²SCAN": 3.42}, "longest_move_of_an_atom_Å": {"HSE06": 0.32, "DD-r²SCAN": 0.33, "HISS": 0.34, "r²SCAN": 0.33}, "part_of_each_relaxation_energy_from_ions_beyond_the_cell_eV": 0.02, "states": [{"charge": 0, "net_spin_μB": 1, "structure_in_HSE06": "One Ga lies between the sites, with 3 P at 2.30 to 2.43 Å and 2 Ga at 2.66 to 2.93 Å. One Ga lies between the sites, with 3 P at 2.38 to 2.62 Å and 4 Ga at 2.66 to 2.76 Å. A 4-fold site of Ga is empty, 1.27 Å from the Ga and 1.75 Å from the Ga. Those two atoms are 2.66 Å apart.", "relaxation_energy_eV": {"HSE06": 0.2, "DD-r²SCAN": 0.22, "HISS": 0.26, "r²SCAN": 0.19}, "phonon_energy_meV": {"HSE06": 13, "DD-r²SCAN": 13, "HISS": 13, "r²SCAN": 12}, "Huang_Rhys_factor": {"HSE06": 14.0, "DD-r²SCAN": 16.0, "HISS": 18.0, "r²SCAN": 14.0}}, {"charge": -1, "net_spin_μB": 0, "structure_in_HSE06": "One Ga lies between the sites, with 3 P at 2.37 to 2.52 Å and 4 Ga at 2.74 to 2.81 Å. One Ga lies between the sites, with 3 P at 2.37 to 2.52 Å and 4 Ga at 2.74 to 2.81 Å. A 4-fold site of Ga is empty, 1.59 Å from the Ga and 1.59 Å from the Ga. Those two atoms are 2.74 Å apart.", "relaxation_energy_eV": {"HSE06": 0.31, "DD-r²SCAN": 0.32, "HISS": 0.35, "r²SCAN": 0.29}, "phonon_energy_meV": {"HSE06": 16, "DD-r²SCAN": 16, "HISS": 17, "r²SCAN": 16}, "Huang_Rhys_factor": {"HSE06": 18.0, "DD-r²SCAN": 19.0, "HISS": 20.0, "r²SCAN": 18.0}}], "electron_capture": {"reaction": "Ga_i(0) + e⁻ → Ga_i(-1)", "centre": "neutral", "energy_released_eV": {"HSE06": 0.62, "DD-r²SCAN": 0.68, "HISS": 0.62, "r²SCAN": 0.5}, "barrier_rests_on_an_extended_curve_in": "HSE06, DD-r²SCAN and r²SCAN", "barrier_on_the_curves_eV": {"HSE06": 0.07, "HISS": 0.07, "r²SCAN": 0.04}, "Marcus's_barrier_eV": {"HSE06": 0.13, "DD-r²SCAN": 0.15, "HISS": 0.08, "r²SCAN": 0.07}, "emitted_light_eV": {"HSE06": 0.31, "DD-r²SCAN": 0.35, "HISS": 0.27, "r²SCAN": 0.21}, "its_width_at_0_K_eV": {"HSE06": 0.16, "DD-r²SCAN": 0.16, "HISS": 0.17, "r²SCAN": 0.15}, "absorbed_light_that_frees_the_carrier_eV": {"HSE06": 0.82, "DD-r²SCAN": 0.9, "HISS": 0.88, "r²SCAN": 0.69}, "direct_multiphonon_cross_section_at_300_K_cm²": {"HSE06": 1.7e-15, "DD-r²SCAN": 8.6e-16, "HISS": 2.3e-15, "r²SCAN": 5.3e-15}, "its_range_among_the_hybrids_in_decades": 0.4, "in_HSE06": {"coupling_eV_per_u½Å": 0.012, "coupling_taken_at": "Ga_i(-1)", "Sommerfeld_factor_at_300_K": 1.0, "coefficient_at_300_K_cm³_per_s": 3.3e-08, "cross_section_cm²": {"150 K": 4.5e-16, "450 K": 2.7e-15}, "its_activation_energy_near_300_K_eV": 0.04}}, "hole_capture": {"reaction": "Ga_i(-1) + h⁺ → Ga_i(0)", "centre": "attractive", "energy_released_eV": {"HSE06": 1.64, "DD-r²SCAN": 1.68, "HISS": 1.92, "r²SCAN": 1.34}, "barrier_rests_on_an_extended_curve_in": "DD-r²SCAN and HISS", "barrier_on_the_curves_eV": {"HSE06": "not found, as the level stops moving", "DD-r²SCAN": "over 2.5", "HISS": "over 2.5", "r²SCAN": "not found, as the level stops moving"}, "Marcus's_barrier_eV": {"HSE06": 1.87, "DD-r²SCAN": 1.81, "HISS": 2.14, "r²SCAN": 1.26}, "emitted_light_eV": {"HSE06": 1.44, "DD-r²SCAN": 1.45, "HISS": 1.66, "r²SCAN": 1.15}, "its_width_at_0_K_eV": {"HSE06": 0.1, "r²SCAN": 0.1}, "absorbed_light_that_frees_the_carrier_eV": {"HSE06": 1.95, "DD-r²SCAN": 2.0, "HISS": 2.27, "r²SCAN": 1.64}, "doubts_on_the_cross_section": "An attractive centre often captures much faster through its hydrogen-like states.", "direct_multiphonon_cross_section_at_300_K_cm²": {"DD-r²SCAN": "under 1e-24", "HISS": "under 1e-24"}, "in_HSE06": {"coupling_eV_per_u½Å": 0.0041, "coupling_taken_at": "Ga_i(0)", "Sommerfeld_factor_at_300_K": 6.8}}, "agreement_between_methods": {"the_level_lies": {"in the gap's upper half": "HSE06, DD-r²SCAN, HISS and r²SCAN"}, "the_lower_barrier_on_the_curves_is": {"the electron's": "DD-r²SCAN and HISS"}, "the_electron's_capture_is": {"inverted": "HSE06, DD-r²SCAN, HISS and r²SCAN"}, "the_hole's_capture_is": {"inverted": "HSE06, DD-r²SCAN, HISS and r²SCAN"}, "range_of_λ_among_the_hybrids_as_percent_of_its_mean": 18}, "atoms_in_HSE06": {"orbital_that_takes_the_carrier": "By Löwdin's projections at x = 0.5 and one k-point, which can make like atoms differ, it has 32% on Ga2 (mostly p) and 7% on Ga1 (mostly p), and 7% on the half of the atoms that is furthest from the defect.", "bonds_and_near_distances_that_change_most_Å_from_0_to_-1": ["Ga7–Ga2 3.065 → 2.792", "Ga8–Ga2 3.067 → 2.808", "Ga6–Ga2 2.935 → 2.760", "P3–Ga1 2.620 → 2.519", "P4–Ga1 2.618 → 2.522", "P3–Ga2 2.429 → 2.520"], "columns": "atom | place at x = 0, in Å from the defect's middle | move to x = 1, in Å | moments at x = 0 and 1, in μB | Bader charges likewise", "nearest_atoms": ["Ga1 | -0.37 0.98 0.98 | 0.04 -0.11 -0.11 | 0.04 0.00 | 0.43 0.43", "Ga2 | -0.11 -0.89 -0.89 | -0.21 -0.17 -0.17 | 0.30 0.00 | 0.64 0.43", "P1 | 1.97 -1.58 -1.58 | -0.02 0.04 0.04 | 0.06 0.00 | -0.96 -0.99", "P2 | 1.95 1.37 1.36 | 0.00 -0.01 -0.01 | 0.01 0.00 | -1.00 -0.99", "P3 | -0.95 1.29 -1.55 | 0.01 0.04 0.03 | 0.04 0.00 | -0.99 -1.01", "P4 | -0.96 -1.55 1.29 | 0.00 0.03 0.04 | 0.04 0.00 | -0.98 -1.00", "Ga3 | 0.59 2.77 2.77 | -0.04 -0.04 -0.04 | 0.01 0.00 | 0.93 0.94", "Ga4 | -2.28 2.67 -0.06 | 0.02 0.01 0.02 | 0.02 0.00 | 0.95 0.95", "Ga5 | -2.29 -0.06 2.67 | 0.02 0.02 0.01 | 0.02 0.00 | 0.95 0.95", "Ga6 | 0.52 -2.91 -2.92 | 0.03 0.00 0.00 | 0.03 0.00 | 0.95 0.94", "Ga7 | -2.30 -0.13 -2.89 | 0.04 -0.03 0.04 | 0.03 0.00 | 0.95 0.95", "Ga8 | -2.31 -2.90 -0.13 | 0.03 0.03 -0.02 | 0.03 0.00 | 0.95 0.95"]}, "curves_in_HSE06": {"columns": "x | Q in u½Å | the cell's energy in eV above its own minimum, of Ga_i(0) | of Ga_i(-1). Brackets mark a point that the curve leaves out, as one charge's electrons are changing their state there or before it, and a dash one that wasn't obtained.", "points": ["-3.59 | -12.03 | 1.643 | –", "-2.66 | -8.92 | 0.884 | –", "-1.73 | -5.81 | 0.467 | (1.245)", "-0.81 | -2.70 | 0.127 | (0.743)", "0.00 | 0.00 | 0.000 | 0.286", "0.25 | 0.84 | 0.014 | 0.170", "0.50 | 1.68 | 0.053 | 0.080", "0.75 | 2.52 | 0.113 | 0.021", "1.00 | 3.35 | 0.177 | 0.000", "1.66 | 5.56 | 0.331 | 0.161", "2.25 | 7.56 | (0.669) | 0.613", "2.87 | 9.63 | – | 1.398", "3.54 | 11.87 | – | 2.579"]}, "host_crystal": {"primitive_cell_Å": ["2.7260 -2.7260 0.0000", "-2.7260 0.0000 -2.7260", "2.7260 2.7260 0.0000"], "supercell_matrix": [[-3, -6, -3], [-3, 0, 3], [-3, 0, -3]], "nearest_image_Å": 16.4, "means_over_directions_in_r²SCAN": {"optical_permittivity": 9.38, "static_permittivity": 11.4, "mean_longitudinal_optical_phonon_meV": 49}, "masses_of_one_band_and_valley_in_HSE06": {"electron": {"density_of_states": 0.38, "harmonic_mean": 0.3}, "hole": {"density_of_states": 0.66, "harmonic_mean": 0.23}}}, "notes_on_the_results": {"notes_with_values_in_HSE06_unless_they_name_another_method": ["Ga_i(0) is never the lowest charge (a negative U), by at least 0.23 eV: +1 and -1 are equal at 1.86 eV from the valence band's edge.", "In HSE06 and r²SCAN the level stops moving along the line before it reaches the valence band. An excited state, which an extended curve may follow, or other motions could still take it there, so this doesn't show that holes are captured slowly.", "In HSE06 and r²SCAN the carrier moves to other atoms on the way to the valence band, and the curves follow it. Its first orbital might still reach the band.", "In DD-r²SCAN the curves leave out one or more points at or between the minima, from where the energy or slope breaks from their trend, so barriers beyond that are less sure.", "In HISS the carrier changes its orbital on the defect between the minima. The curves keep to one orbital, so barriers beyond that change are less sure.", "In this host bonds that should be equal can come out slightly unequal. "]}, "run_times": ["HSE06 relaxation and search for lower electronic states in our DFT code, 3 runs (217 atoms): 24 to 43 s each on one H100.", "HSE06 in our DFT code: both charges' relaxations, the points of both curves, and the searches for lower electronic states (217 atoms): 201 s on one H100.", "HSE06 relaxation of the perfect supercell, and band edges in the primitive cell, in our DFT code (216 atoms): 12 s on one H100.", "HSE06 electron–phonon couplings with the band edges in our DFT code (217 atoms): 219 s on one H100.", "DD-r²SCAN in our DFT code: both charges' relaxations, the points of both curves, and the searches for lower electronic states (217 atoms): 268 s on one H100.", "DD-r²SCAN relaxation of the perfect supercell, and band edges in the primitive cell, in our DFT code (216 atoms): 23 s on one H200.", "HISS in our DFT code: both charges' relaxations, the points of both curves, and the searches for lower electronic states (217 atoms): 402 s on one H100.", "HISS relaxation of the perfect supercell, and band edges in the primitive cell, in our DFT code (216 atoms): 26 s on one H100.", "r²SCAN in our DFT code: both charges' relaxations, the points of both curves, and the searches for lower electronic states (217 atoms): 1,890 s on 32 vCPUs (AMD EPYC 9755).", "r²SCAN relaxation of the perfect supercell, and band edges in the primitive cell, in our DFT code (216 atoms): 112 s on 32 vCPUs (Intel Xeon)."]}